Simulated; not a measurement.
{"formula": "NH4In(C2O4)2·2H2O", "space_group": "P6_222", "property": "refractive index and optical absorption", "method": {"name": "r²SCAN+rVV10 by independent particles, moved to HSE06's gap, without excitons, local fields, phonons or spin–orbit coupling", "program": "dft", "known_error": "In our tests on 54 crystals with direct gaps over 1.2 eV, it missed the refractive index measured below the gap by 3% on average, while Abbe numbers were about a quarter too high, and absorption near the edge was often only half the measured."}, "notes": ["Coordinates of k are in the reciprocal axes of the conventional cell.", "The remaining notes are on the crystal's structure and ground state.", "The gap in r²SCAN+rVV10 is typically 20 to 30% too narrow, by our tests."], "structure": {"cell": {"a": 8.958, "c": 11.408}, "sites": [["N", "3a", 0, 0, 0], ["H", "12k", 0.026, 0.1038, 0.281], ["H", "12k", 0.0997, 0.3585, 0.1787], ["In", "3c", 0.5, 0, 0], ["C", "6j", 0.2103, 0.4206, 0.5], ["C", "6j", 0.3099, 0.6198, 0.5], ["O", "6h", 0.2445, 0, 0.5], ["O", "12k", 0.0772, 0.3454, 0.5614], ["O", "12k", 0.2435, 0.5516, 0.7769]], "relaxed_in": "r²SCAN+rVV10", "starting_structure": "a calculated one from the Materials Project"}, "values": {"refractive_index_at_long_wavelengths": 1.53, "electronic_permittivity": 2.33, "refractive_index_at_589_nm": 1.54, "refractive_index_at_589_nm_by_polarisation": {"across c": 1.56, "along c": 1.51}, "birefringence_at_long_wavelengths": 0.045, "birefringence_at_589_nm": 0.046, "abbe_number": 51, "onset_of_direct_absorption_at_1_per_μm_eV": 5.81, "onset_above_band_gap_eV": 0.47, "onset_of_direct_absorption_at_10_per_μm_eV": 6.2, "direct_absorption_at_589_nm_per_μm": 0, "efficiency_of_an_ideal_solar_cell_0.5_μm_thick_by_direct_absorption_percent": 0.0}, "ground_state": {"method": "r²SCAN+rVV10", "program": "dft", "energy_above_hull_meV_per_atom": 42, "magnetic_order": "none"}, "notes_on_the_results": {"notes": ["Every transition is moved up by 1.32 eV, which makes the least direct gap 5.37 eV, as in HSE06. The band gap in HSE06 is 5.34 eV, and without phonons nothing is absorbed between the two.", "The transition across r²SCAN+rVV10's least direct gap, at a point near k = (0, 0, 0.08), is forbidden or nearly so: its Kane energy 2|p|²/m is under 0.01 eV. The first transition at that point whose mean Kane energy is 1 eV or more lies 1.52 eV higher.", "Direct absorption that is under 1 per μm, but can still matter in a thick piece, begins at the least direct gap of 5.37 eV.", "Some polarisation reaches 1 per μm at 5.68 eV, and at 5.83 eV all of them do, a spread of 0.15 eV. By axis, it is first reached at 5.83 eV across c and 5.68 eV along c.", "Up to 12 eV, the mean ε₂, smoothed by 0.1 eV, has peaks of 1.8 at 6.9 eV, 2.5 at 9.5 eV and 2.0 at 10.6 eV.", "The onsets share the error of HSE06's gap. In our tests on crystals other than halides to which it gave 4 to 6 eV, HSE06 missed 14 measured band gaps by 0.4 eV on average, nearly always too narrow, and 28 edges of absorption by as much, either way."]}, "run_times": {"this_property": ["HSE06 single point with band energies (72 atoms, 18 k-points, bands at 3 k-points): 61 s on 32 vCPUs (AMD EPYC).", "r²SCAN+rVV10 single point with independent-particle optics (72 atoms, 48 k-points, 337 bands, k·p interpolation between the k-points): 64 s on 16 vCPUs (AMD EPYC).", "r²SCAN+rVV10 single point with independent-particle optics (72 atoms, 48 k-points, 1 k-point for the optics, 112 empty bands): 54 s on 16 vCPUs (AMD EPYC).", "Together these used 64 vCPU-minutes."]}}